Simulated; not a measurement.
{"formula": "GeRuS", "space_group": "Pmn2_1", "property": "spin–orbit splittings at the band edges", "method": {"name": "r²SCAN with spin–orbit coupling", "program": "dft", "known_error": "In our tests on 11 semiconductors with no atom heavier than tellurium, r²SCAN's split-off energies were typically 5% under the measured ones (in Carrier and Wei, arXiv:cond-mat/0403409), while its gaps are usually too narrow, and its spin splittings have had only one test against measurement (Sakano et al., arXiv:1205.3005)."}, "notes": ["The bands, and so the gap, were made self-consistent with spin–orbit coupling, with no atom moved.", "Coordinates of k are in the reciprocal axes of the conventional cell."], "structure": {"cell": {"a": 2.969, "b": 5.312, "c": 6.063}, "sites": [["Ge", "2a", 0, 0.0794, 0], ["Ru", "2a", 0, 0.2752, 0.3592], ["S", "2a", 0, 0.4236, 0.7373]], "relaxed_in": "r²SCAN", "starting_structure": "a calculated one from the Alexandria database"}, "values": {"r²SCAN_gap_without_the_coupling_eV": 0.8, "r²SCAN_gap_with_the_coupling_eV": 0.75, "valence_top_at": "near k = (0.19, 0, 0.42)", "conduction_bottom_at": "near k = (0.19, 0, 0)", "valence_spin_splitting_meV": 11, "conduction_spin_splitting_meV": 49}, "ground_state": {"method": "r²SCAN", "program": "dft", "energy_above_hull_meV_per_atom": 20, "magnetic_order": "none"}, "notes_on_the_results": {"notes": ["Without the coupling, neither edge is a threefold level that lies clear of the other bands, so no split-off energy is given.", "Spins at the valence edge: the band's two branches lie 11 meV apart, with their spins along [0 1 0]. The edge is a valley away from the k-points at which time reversal makes them meet, so it has no linear coefficient. Of such points the band comes nearest to the edge at the zone-boundary point k = (0.5, 0, 0.5), 172 meV lower, near which its branches part by 2αk, with α of 0.10 eV Å along [0 0 1] and next to nothing across it.", "Spins at the conduction edge: the band's two branches lie 49 meV apart, with their spins along [0 1 0]. The edge is a valley away from the k-points at which time reversal makes them meet, so it has no linear coefficient.", "The remaining notes are on the crystal's structure and ground state.", "The crystal lies 20 meV per atom above another structure of this formula, one from Alexandria in space group Pmn2_1 too but with its atoms arranged differently.", "At its size, the gap in r²SCAN is typically 20 to 40% too narrow, by our tests, and can be under half the real one."]}, "run_times": {"this_property": ["r²SCAN+SOC single point with band energies (6 atoms, 168 k-points, with a search for the band edges over many further k-points): 11 s on 16 vCPUs (AMD EPYC)."]}}